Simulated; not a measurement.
{"formula": "BaCdAsF", "space_group": "P4/nmm", "property": "elastic stiffness", "method": {"name": "r²SCAN, from the stresses under strains of about 1% with the atoms relaxed, at 0 K", "program": "dft", "known_error": "In our tests of r²SCAN on semiconductors and insulators without moments, the bulk modulus was typically 6% from the measured one (167 crystals), and the shear modulus 4%, mostly too high (57)."}, "notes": ["The constants are the independent ones, in Voigt's notation, with x along a and y in the plane of a and b.", "The first three moduli are a polycrystal's, as Hill's means of Reuss's and Voigt's bounds, and they give the sound speeds and the Debye temperature. The hydrostatic bulk modulus is a single crystal's, in the limit of zero pressure. The minimum conductivity is Cahill's estimate of what vibrations alone would carry in the same solid fully disordered, at high temperature, and isn't the crystal's.", "An elastically stable crystal can still have unstable vibrations.", "The remaining notes are on the crystal's structure and ground state.", "The gap in r²SCAN is typically 20 to 30% too narrow, by our tests."], "values": {"bulk_modulus_GPa": 49.5, "shear_modulus_GPa": 27.5, "young_modulus_GPa": 69.6, "poisson_ratio": 0.27, "elastically_stable": true, "elastic_constants_GPa": {"C11": 106, "C12": 21.7, "C13": 34.0, "C33": 61.8, "C44": 29.8, "C66": 22.2}, "density_g_per_cm3": 6.08, "hydrostatic_bulk_modulus_GPa": 48.5, "bulk_modulus_bounds_GPa": [48.5, 50.4], "shear_modulus_bounds_GPa": [26.3, 28.7], "universal_anisotropy_index": 0.49, "bulk_over_shear_modulus": 1.8, "young_moduli_along_x_y_z_GPa": [87.5, 87.5, 43.7], "linear_compressibilities_along_x_y_z_per_TPa": [4.97, 4.97, 10.7], "longitudinal_sound_speed_km_per_s": 3.76, "transverse_sound_speed_km_per_s": 2.13, "mean_sound_speed_km_per_s": 2.36, "debye_temperature_K": 246, "minimum_lattice_thermal_conductivity_W_per_m_K": 0.54}, "structure": {"origin_choice": 2, "cell": {"a": 4.426, "c": 9.58}, "sites": [["Ba", "2c", 0.25, 0.25, 0.3467], ["Cd", "2a", 0.75, 0.25, 0], ["As", "2c", 0.25, 0.25, 0.8237], ["F", "2b", 0.75, 0.25, 0.5]], "relaxed_in": "r²SCAN", "starting_structure": "a calculated one from the Materials Project"}, "ground_state": {"method": "r²SCAN", "program": "dft", "energy_above_hull_meV_per_atom": 0, "magnetic_order": "none"}, "run_times": {"this_property": ["r²SCAN relaxation in a fixed cell for the elastic constants, 2 runs (8 atoms, 100 k-points, 4 steps): 9 to 12 s each on 16 vCPUs (AMD EPYC).", "r²SCAN relaxation in a fixed cell for the elastic constants, 2 runs (8 atoms, 100 k-points, 3 steps): 18 to 19 s each on 4 vCPUs (AMD EPYC).", "Together these used 8.1 vCPU-minutes."]}}